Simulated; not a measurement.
{"formula": "ZnInGaO4", "crystal": "ordered InGaZnO4", "space_group": "R3m", "property": "how much a point defect lowers the lattice thermal conductivity", "of": {"defect": "B on Ga's site", "site": "3a (0, 0, 0.4313)", "charge": 0, "unpaired_electrons": 0, "guest's_distance_from_that_site_in_r²SCAN_Å": 0.45, "masses_amu": {"B": 10.8, "Ga": 69.7}, "1e20_per_cm3_as_percent_of_the_atoms": 0.12}, "series": ["Defects on Ga's site in ordered InGaZnO4, at a charge of 0, as scatterers of heat", "B on Ga's site in ordered InGaZnO4, at each charge, as a scatterer of heat", "B on Ga's site in different crystals, at a charge of 0, as a scatterer of heat"], "method": {"programs": "VASP 6.6.1 for the forces, phono3py 4.13 for three-phonon scattering and the Boltzmann equation, FourPhonon 1.3 for four-phonon scattering, and our own scripts for the sum over the three lowest branches, isotope scattering (by Tamura's formula), relaxations, force constants and T-matrix", "steps": ["The defect's spin and starting structure were taken from a separate search of ours in VASP, among several structures. By that search's energies in r²SCAN, set against HSE06's band edges, this is its stable charge for Fermi levels from 1.23 to 3.03 eV above the valence-band top, in a gap of 3.03 eV.", "It was relaxed in r²SCAN in supercells of 63 and 175 sites, and from r²SCAN's structure in HSE06 and in PBEsol in 63, each at that method's own lattice constants. Its distances and stretching constants are given for the large supercell in r²SCAN, and for the small one in the other two.", "In each of those, force constants were calculated for the guest and its first neighbours, and for any far-moved or spin-bearing atoms and their neighbours, by moves of ±0.02 Å, with symmetry used for equivalent atoms. In r²SCAN's small supercell that was done for the nearest 17 atoms, out to about the second neighbours, and every method takes the outer ones' part from there. HSE06 and PBEsol take the change from the small supercell to the large one from r²SCAN. Further out, to about 9 Å, the change in the force constants comes from the defect's strain and the pure crystal's third-order constants.", "Each phonon's rate of scattering is the T-matrix's, which holds to all orders for one defect in an endless crystal (after Mingo and others, 2010). It's averaged over the defect's orientations, multiplied by the concentration, and added to the phonon's other rates. A rate that is given for a frequency is a weighted mean over the phonons within about 12% of it, each scaled to it as the fourth power (or within about 20% and as the square, for the pure crystal's). So near a sharp resonance it can be far from the rate at that very frequency. Mass and bonds interfere, so their separate parts don't add up to the whole. A resonance here is a frequency at which one scattering channel's phase shift rises through an odd multiple of π/2, where that channel scatters as strongly as it can. It may be sharp or very broad, and is counted only if the shift goes on by at least 0.1π before it falls back. The shifts are found with the crystal's spectrum smoothed over about 0.2% of its highest frequency, so a resonance that needs a sharper feature of that spectrum, such as a flat band's edge, isn't counted. In 200 tests on coarser grids of frequencies and wavevectors, 96% gave the same result within 3%. In the others the lowest resonance moved by up to 60%, or was found on only one grid.", "The pure crystal was relaxed in each method, at 0 K and with no thermal expansion. HSE06's was relaxed in r²SCAN with the hybrid's change in the forces and stress added, as found in a supercell of 63 atoms.", "Its harmonic force constants come from moving each atom by ±0.02 Å, in r²SCAN in a supercell of 224 atoms. HSE06's and PBEsol's are those, plus the method's own difference from r²SCAN in 63 atoms. Each supercell has one k-point, away from Γ, and a cutoff of 420 eV. The dipoles' long-range part has VASP's Born charges in PBEsol, and the electronic permittivity in r²SCAN from our DFT code. It's multiplied by 1.07 in HSE06 and 0.89 in PBEsol, as fitted to their distant force constants.", "Its third- and fourth-order constants were fitted to the forces in small, randomly shaken supercells, in r²SCAN and in PBEsol. HSE06 has no fit of its own. It takes r²SCAN's, with the third order multiplied by 0.97, the ratio of the two methods' cubic forces in one shaken supercell.", "The conductivity is the lattice's alone, with three-phonon, four-phonon and natural isotope scattering, and is a mean over directions unless one is named. Relaxation times were summed over a mesh of 4,761 wavevectors, except in the three lowest branches, which our own script summed over 6,000 distinct ones that crowd towards Γ. There the three- and four-phonon rates are interpolated, with the three-phonon ones near Γ calculated on meshes two and four times as fine. For longer waves than were calculated, both are taken to fall as the square of the frequency. What the full solution of the Boltzmann equation adds to the relaxation times' result was taken from a mesh of 729 wavevectors, and the tunnelling between branches was added."], "known_error": "This method missed our pass mark against measurements at 300 K. For 11 impurities that give few free carriers, r²SCAN's added thermal resistivity is typically off by a factor of 1.6, either way, where the mark was 1.5. The worst three are off by 2.5 to 3, and the conductivity itself typically by 22%. Of 21 pairs of their samples that differ clearly, 15 are in the right order. A twelfth impurity gave no result. No oxide is in that check. The change in the force constants is cut off beyond the nearest atoms, in every method alike. Against r²SCAN's own forces for a frozen sound wave, on ten dopants, that put the bonds' part of the scattering off by about 10% in the middle of the acoustic band, and by a typical factor of 1.5 (2.7 at worst) at the lowest frequencies tested, either way. Against published calculations of 12 defects, r²SCAN's added resistivity is within 40% for nine. For three shallow dopants it's about two to four times smaller than theirs, which we haven't explained."}, "results": {"r²SCAN": {"mean_conductivity_at_300_K_W_per_m_K": {"pure": 24.6, "1e17 per cm³": 24.6, "1e18 per cm³": 24.6, "1e19 per cm³": 24.1, "1e20 per cm³": 20.6, "1e21 per cm³": 12.4}, "defects_per_cm3_that_lower_it_by": {"a tenth": 5.2e+19, "half": "over 1e21"}, "with_1e20_defects_per_cm3": {"fall_at_300_K_percent": 16, "added_thermal_resistivity_at_300_K_m_K_per_kW": 7.9, "conductivity_at_300_K_with_part_of_the_scattering_W_per_m_K": {"the change of mass alone": 23.9, "the change of the bonds alone": 20.7}, "other_conductivities_W_per_m_K": {"across c, at 300 K": {"pure": 27.8, "with_defects": 22.7}, "along c, at 300 K": {"pure": 18.2, "with_defects": 16.5}, "at 200 K": {"pure": 43.5, "with_defects": 33.3}, "at 400 K": {"pure": 17.2, "with_defects": 15.1}, "at 600 K": {"pure": 10.6, "with_defects": 9.75}, "with boundaries that limit free paths to 20 nm, at 300 K": {"pure": 5.76, "with_defects": 4.81}, "with boundaries that limit free paths to 100 nm, at 300 K": {"pure": 10.4, "with_defects": 8.2}, "with boundaries that limit free paths to 1000 nm, at 300 K": {"pure": 17.0, "with_defects": 13.5}}, "below_which_half_of_the_heat_is_carried_by_relaxation_times_at_300_K": {"frequency_THz": {"pure": 1.7}, "free_path_nm": {"pure": 180}}, "mean_scattering_rates_of_phonons_at_300_K_per_ns": {"0.5 THz": {"by_the_defects": 0.023, "by_their_mass_alone": 0.0041, "by_their_bonds_alone": 0.019, "in_the_pure_crystal": 1.8}, "1 THz": {"by_the_defects": 0.33, "by_their_mass_alone": 0.064, "by_their_bonds_alone": 0.27, "in_the_pure_crystal": 8.0}, "1.5 THz": {"by_the_defects": 2.4, "by_their_mass_alone": 0.34, "by_their_bonds_alone": 1.9, "in_the_pure_crystal": 21}, "2 THz": {"by_the_defects": 8.8, "by_their_mass_alone": 0.82, "by_their_bonds_alone": 8.8, "in_the_pure_crystal": 37}, "3 THz": {"by_the_defects": 57, "by_their_mass_alone": 1.3, "by_their_bonds_alone": 55, "in_the_pure_crystal": 130}, "4 THz": {"by_the_defects": 75, "by_their_mass_alone": 3.6, "by_their_bonds_alone": 74, "in_the_pure_crystal": 170}}}, "lowest_resonance": {"frequency_THz": 4.0}, "the_guest's_neighbours": [{"to": "1 O", "distance_Å": 1.48, "stretching_constant_eV_per_Å2": 9.2}, {"to": "3 O", "distance_Å": 1.55, "stretching_constant_eV_per_Å2": 2.3}, {"to": "1 O", "distance_Å": 3.29, "stretching_constant_eV_per_Å2": -0.7}], "Ga's_neighbours_in_the_pure_crystal": [{"to": "3 O", "distance_Å": 1.92, "stretching_constant_eV_per_Å2": 7.7}, {"to": "1 O", "distance_Å": 1.95, "stretching_constant_eV_per_Å2": 5.6}, {"to": "1 O", "distance_Å": 1.97, "stretching_constant_eV_per_Å2": 5.3}], "principal_stiffnesses_against_moving_that_atom_alone_eV_per_Å2": {"B": [18.9, 18.9, 23.9], "Ga in the pure crystal": [17.6, 20.7, 20.7]}}, "HSE06": {"mean_conductivity_at_300_K_W_per_m_K": {"pure": 25.5, "1e17 per cm³": 25.5, "1e18 per cm³": 25.4, "1e19 per cm³": 24.9, "1e20 per cm³": 21.3, "1e21 per cm³": 13.0}, "defects_per_cm3_that_lower_it_by": {"a tenth": 5.2e+19, "half": "over 1e21"}, "with_1e20_defects_per_cm3": {"fall_at_300_K_percent": 16, "added_thermal_resistivity_at_300_K_m_K_per_kW": 7.6, "conductivity_at_300_K_with_part_of_the_scattering_W_per_m_K": {"the change of mass alone": 24.7, "the change of the bonds alone": 21.4}, "other_conductivities_W_per_m_K": {"across c, at 300 K": {"pure": 28.7, "with_defects": 23.4}, "along c, at 300 K": {"pure": 19.1, "with_defects": 17.2}, "at 200 K": {"pure": 44.8, "with_defects": 34.3}, "at 400 K": {"pure": 17.8, "with_defects": 15.6}, "at 600 K": {"pure": 11.0, "with_defects": 10.1}, "with boundaries that limit free paths to 20 nm, at 300 K": {"pure": 5.88, "with_defects": 4.9}, "with boundaries that limit free paths to 100 nm, at 300 K": {"pure": 10.7, "with_defects": 8.4}, "with boundaries that limit free paths to 1000 nm, at 300 K": {"pure": 17.4, "with_defects": 13.8}}, "below_which_half_of_the_heat_is_carried_by_relaxation_times_at_300_K": {"frequency_THz": {"pure": 1.7}, "free_path_nm": {"pure": 180}}, "mean_scattering_rates_of_phonons_at_300_K_per_ns": {"0.5 THz": {"by_the_defects": 0.023, "by_their_mass_alone": 0.0039, "by_their_bonds_alone": 0.019, "in_the_pure_crystal": 1.7}, "1 THz": {"by_the_defects": 0.32, "by_their_mass_alone": 0.06, "by_their_bonds_alone": 0.27, "in_the_pure_crystal": 8.2}, "1.5 THz": {"by_the_defects": 2.1, "by_their_mass_alone": 0.32, "by_their_bonds_alone": 1.7, "in_the_pure_crystal": 20}, "2 THz": {"by_the_defects": 7.3, "by_their_mass_alone": 0.76, "by_their_bonds_alone": 7.3, "in_the_pure_crystal": 35}, "3 THz": {"by_the_defects": 57, "by_their_mass_alone": 1.0, "by_their_bonds_alone": 55, "in_the_pure_crystal": 120}, "4 THz": {"by_the_defects": 76, "by_their_mass_alone": 3.5, "by_their_bonds_alone": 75, "in_the_pure_crystal": 170}}}, "lowest_resonance": {"frequency_THz": 3.9}, "the_guest's_neighbours": [{"to": "1 O", "distance_Å": 1.49}, {"to": "3 O", "distance_Å": 1.55}, {"to": "1 O", "distance_Å": 3.26}], "Ga's_neighbours_in_the_pure_crystal": [{"to": "3 O", "distance_Å": 1.91, "stretching_constant_eV_per_Å2": 7.0}, {"to": "2 O", "distance_Å": 1.96, "stretching_constant_eV_per_Å2": 4.8}], "principal_stiffnesses_against_moving_that_atom_alone_eV_per_Å2": {"B": [20.1, 20.2, 25.3], "Ga in the pure crystal": [17.0, 20.2, 20.2]}}, "PBEsol": {"mean_conductivity_at_300_K_W_per_m_K": {"pure": 23.3, "1e17 per cm³": 23.3, "1e18 per cm³": 23.3, "1e19 per cm³": 22.8, "1e20 per cm³": 19.5, "1e21 per cm³": 11.9}, "defects_per_cm3_that_lower_it_by": {"a tenth": 5.2e+19, "half": "over 1e21"}, "with_1e20_defects_per_cm3": {"fall_at_300_K_percent": 16, "added_thermal_resistivity_at_300_K_m_K_per_kW": 8.3, "conductivity_at_300_K_with_part_of_the_scattering_W_per_m_K": {"the change of mass alone": 22.6, "the change of the bonds alone": 19.6}, "other_conductivities_W_per_m_K": {"across c, at 300 K": {"pure": 26.2, "with_defects": 21.4}, "along c, at 300 K": {"pure": 17.5, "with_defects": 15.8}, "at 200 K": {"pure": 41.0, "with_defects": 31.5}, "at 400 K": {"pure": 16.3, "with_defects": 14.3}, "at 600 K": {"pure": 10.2, "with_defects": 9.35}, "with boundaries that limit free paths to 20 nm, at 300 K": {"pure": 5.48, "with_defects": 4.58}, "with boundaries that limit free paths to 100 nm, at 300 K": {"pure": 9.81, "with_defects": 7.76}, "with boundaries that limit free paths to 1000 nm, at 300 K": {"pure": 16.0, "with_defects": 12.7}}, "below_which_half_of_the_heat_is_carried_by_relaxation_times_at_300_K": {"frequency_THz": {"pure": 1.6}, "free_path_nm": {"pure": 190}}, "mean_scattering_rates_of_phonons_at_300_K_per_ns": {"0.5 THz": {"by_the_defects": 0.024, "by_their_mass_alone": 0.0045, "by_their_bonds_alone": 0.02, "in_the_pure_crystal": 1.9}, "1 THz": {"by_the_defects": 0.36, "by_their_mass_alone": 0.069, "by_their_bonds_alone": 0.31, "in_the_pure_crystal": 8.4}, "1.5 THz": {"by_the_defects": 2.6, "by_their_mass_alone": 0.37, "by_their_bonds_alone": 2.2, "in_the_pure_crystal": 22}, "2 THz": {"by_the_defects": 13, "by_their_mass_alone": 0.85, "by_their_bonds_alone": 14, "in_the_pure_crystal": 40}, "3 THz": {"by_the_defects": 59, "by_their_mass_alone": 1.8, "by_their_bonds_alone": 57, "in_the_pure_crystal": 120}, "4 THz": {"by_the_defects": 76, "by_their_mass_alone": 5.3, "by_their_bonds_alone": 75, "in_the_pure_crystal": 190}}}, "lowest_resonance": {"frequency_THz": 2.9}, "the_guest's_neighbours": [{"to": "1 O", "distance_Å": 1.49}, {"to": "3 O", "distance_Å": 1.55}, {"to": "1 O", "distance_Å": 3.25}], "Ga's_neighbours_in_the_pure_crystal": [{"to": "3 O", "distance_Å": 1.91, "stretching_constant_eV_per_Å2": 6.9}, {"to": "1 O", "distance_Å": 1.96, "stretching_constant_eV_per_Å2": 5.1}, {"to": "1 O", "distance_Å": 1.97, "stretching_constant_eV_per_Å2": 4.8}], "principal_stiffnesses_against_moving_that_atom_alone_eV_per_Å2": {"B": [19.1, 19.1, 23.1], "Ga in the pure crystal": [16.3, 19.0, 19.0]}}}, "agreement": "At 300 K, 1e20 of these defects per cm³ lower the mean conductivity by 16% in r²SCAN, 16% in HSE06 and 16% in PBEsol. So the methods agree closely on the added resistivity, whose largest value is 1.09 times the smallest. Beside that of the Ga that it replaces, the guest's mean stiffness is 5% higher in r²SCAN, 15% higher in HSE06 and 13% higher in PBEsol. In every method the change of the bonds alone scatters more than that of mass. The lowest resonance is at 4.0 THz in r²SCAN, 3.9 THz in HSE06 and 2.9 THz in PBEsol.", "structure": {"host": {"cell_in_Å": {"r²SCAN": {"a": 3.317, "c": 25.809}, "HSE06": {"a": 3.313, "c": 25.837}, "PBEsol": {"a": 3.317, "c": 25.791}}, "sites_in_r²SCAN": [["Zn", "3a", 0.0, 0.0, -0.0004], ["In", "3a", 0.0, 0.0, 0.2153], ["Ga", "3a", 0.0, 0.0, 0.4313], ["O", "3a", 0.0, 0.0, 0.0973], ["O", "3a", 0.0, 0.0, 0.3548], ["O", "3a", 0.0, 0.0, 0.507], ["O", "3a", 0.0, 0.0, 0.9232]], "starting_structure": "a calculated one from the Materials Project"}, "the_guest's_place_in_r²SCAN_as_fractions_of_the_cell": [0.0, 0.0, 0.449], "nearby_atoms_in_r²SCAN_in_Å_from_the_guest_with_x_along_a_and_y_in_the_plane_of_a_and_b": [["B", 0.0, 0.0, 0.0], ["O", 0.0, 0.0, 1.48], ["O", -1.28, 0.74, -0.49], ["O", 0.0, -1.47, -0.49], ["O", 1.27, 0.74, -0.48], ["Ga", 1.6, -2.75, -0.45], ["Ga", 1.59, 2.76, -0.45], ["Ga", -1.59, 2.76, -0.45], ["Ga", 3.18, -0.01, -0.45], ["Ga", -3.18, -0.01, -0.45], ["Ga", -1.6, -2.75, -0.45], ["In", -1.66, 0.96, 2.65], ["In", 0.0, -1.92, 2.65], ["In", 1.66, 0.96, 2.65], ["O", 0.0, 0.0, -3.29]]}, "notes": {"on all the methods": ["These values are for this defect alone, spread at random, with no clusters or precipitates. The higher concentrations may be far more than the crystal can dissolve.", "In r²SCAN the defect has less symmetry in the small supercell than in the large one. So where HSE06 and PBEsol split neighbours or stiffnesses that are alike in r²SCAN, that's probably their small supercell's doing.", "Spin–orbit coupling is left out.", "In r²SCAN, the added resistivity at 1e20 per cm³ changes by 0.13% without the finest mesh of wavevectors, by relaxation times, and by 0.25% if the second neighbours' own force constants come from the strain alone.", "The real material's atoms are disordered, which scatters phonons strongly. This ordered model conducts much better, so a defect lowers its conductivity by a larger share.", "The pure crystal's own force constants and scattering rates were calculated once beforehand, in 1,491 core-hours, which the runs below leave out."]}, "run_times": ["r²SCAN relaxation in VASP, 2 runs (63 atoms): 215 to 1,646 s each on 16 vCPUs (AMD EPYC).", "r²SCAN force constants in VASP, 3 runs (63 atoms): 659 to 3,086 s each on 16 vCPUs (AMD EPYC).", "the change in the force constants, and the supercell's stability, 4 runs: 2 s each on 4 vCPUs (AMD EPYC).", "r²SCAN relaxation in VASP, 2 runs (175 atoms): 956 to 2,690 s each on 32 vCPUs (AMD EPYC).", "r²SCAN force constants in VASP, 6 runs (175 atoms): 2,326 to 4,189 s each on 32 vCPUs (AMD EPYC, Intel Xeon).", "the T-matrix, and the Boltzmann equation in phono3py, 3 runs: 167 to 204 s each on 16 vCPUs (Intel Xeon).", "the scattering's phase shifts, for any resonances, 3 runs: 68 to 74 s each on 16 vCPUs (AMD EPYC).", "HSE06 relaxation in VASP (63 atoms): 896 s on 16 vCPUs (Intel Xeon).", "HSE06 force constants in VASP, 10 runs (63 atoms): 1,661 to 2,402 s each on 16 vCPUs (AMD EPYC, Intel Xeon).", "PBEsol relaxation in VASP (63 atoms): 246 s on 16 vCPUs (Intel Xeon).", "PBEsol force constants in VASP (63 atoms): 2,589 s on 16 vCPUs (Intel Xeon)."]}